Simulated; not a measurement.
{"formula": "CsDyGeI6", "space_group": "P312", "property": "refractive index and optical absorption", "method": {"name": "r²SCAN+rVV10 by independent particles, moved to HSE06's gap, without excitons, local fields, phonons or spin–orbit coupling", "program": "our DFT code", "known_error": "We have no test with 4f electrons held in the core, and in our tests on 54 other crystals with direct gaps over 1.2 eV, it missed the refractive index measured below the gap by 3% on average."}, "notes": ["The 4f electrons of Dy are held in the core, so every transition from or to them is missing, and the real crystal can absorb light below these onsets.", "The onsets share the error of HSE06's gap. In our tests on six semiconductors with 4f electrons in the core, HSE06's gap was narrower than the measured one, mostly an edge of absorption, by 0.35 eV on average and by up to 0.6.", "Coordinates of k are in the reciprocal axes of the conventional cell.", "The remaining notes are on the crystal's structure and ground state.", "Dy is calculated as trivalent, with its 4f electrons held in the core, so their moment and levels are left out. Its PAW file is pslibrary's, regenerated with an added f projector that was set by agreement with VASP.", "The gap in r²SCAN+rVV10 is usually too narrow, but the 4f levels that are left out, above all Pr's and Tb's, can really lie inside a wide gap, and make the real one narrower still.", "With spin–orbit coupling a gap in r²SCAN+rVV10 is usually too narrow, so it needn't be nearer the real one than the gap without.", "The ground state's values with spin–orbit coupling are our DFT code's without it, plus the changes that VASP finds in r²SCAN, since our DFT code can't add it with our PAW files that hold 4f electrons in the core."], "caution": "Some of these results are doubtful; see the notes after them.", "values": {"refractive_index_at_long_wavelengths": 2.06, "electronic_permittivity": 4.26, "refractive_index_at_589_nm": 2.18, "refractive_index_at_589_nm_by_polarisation": {"across c": 2.21, "along c": 2.12}, "birefringence_at_long_wavelengths": 0.058, "birefringence_at_589_nm": 0.088, "abbe_number": 12, "onset_of_direct_absorption_at_1_per_μm_eV": 3.82, "onset_above_band_gap_eV": 0.01, "onset_of_direct_absorption_at_10_per_μm_eV": 3.83, "direct_absorption_at_589_nm_per_μm": 0, "efficiency_of_an_ideal_solar_cell_0.5_μm_thick_by_direct_absorption_percent": 0.2}, "structure": {"cell": {"a": 7.702, "c": 8.465}, "sites": [["Cs", "1a", 0, 0, 0], ["Dy", "1d", "1/3", "2/3", 0.5], ["Ge", "1f", "2/3", "1/3", 0.5], ["I", "6l", 0.3672, 0.0024, 0.2949]], "relaxed_in": "r²SCAN+rVV10", "starting_structure": "a calculated one from the Alexandria database"}, "ground_state": {"method": "r²SCAN+rVV10", "program": "our DFT code", "energy_above_hull_meV_per_atom": 47, "magnetic_order_without_4f_moments": "none"}, "notes_on_the_results": {"notes": ["Every transition is moved up by 0.51 eV, which makes the least direct gap 3.82 eV, as in HSE06. That is also its band gap, to within 0.02 eV.", "The transition across r²SCAN+rVV10's least direct gap, at a point near k = (0.63, −0.32, 0.35), is allowed: its Kane energy 2|p|²/m is 1.8 eV, as a mean over polarisations (2.7 across c and 0.00 along c).", "The polarisations' onsets lie close together: their spread, from where one reaches 1 per μm to where all do, is 0.07 eV.", "Up to 11 eV, the mean ε₂, smoothed, has peaks of 7.6 at 4.0 eV, 6.6 at 5.6 eV and 3.8 at 7.5 eV.", "Spin–orbit coupling, which is left out, narrows the least direct gap by an estimated 0.20 eV, and may move the onsets by as much.", "The remaining notes are on the crystal's structure and ground state.", "The ground state's band edges weren't searched for again with spin–orbit coupling, so its gap with that may be too wide."]}, "run_times": {"this_property": ["Our DFT code, HSE06 single point with band energies (9 atoms, 3×3×3 k-mesh, bands at 3 k-points): 62 s on 16 vCPUs (AMD EPYC).", "Our DFT code, r²SCAN+rVV10 single point with independent-particle optics, 2 runs (9 atoms, 4×4×4 k-mesh): 50 s (1 k-point for the optics, 32 empty bands) and 10 min (76 empty bands) on 4 vCPUs (AMD EPYC).", "Together these used 60 vCPU-minutes."]}}